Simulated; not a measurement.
{"formula": "Zn3TeSe2", "space_group": "Cc", "property": "electronic permittivity and Born charges", "method": {"name": "HSE06 perturbation theory, with the ions held, on the structure from r²SCAN+rVV10", "program": "dft", "known_error": "In our tests of HSE06 on 19 crystals without moments, the electronic permittivity was typically 2% from the measured one, and at worst 35% too low."}, "notes": ["The indices and the reflectance, at normal incidence, hold well below the gap and above the vibrations, and the polarisability is by Clausius and Mossotti's relation. A single permittivity is a mean over directions, and the single index and the reflectance follow from the mean electronic permittivity. The principal indices are listed lowest first, and the birefringence is their spread.", "Tensors have x along a and y in the plane of a and b, and a Born tensor is that of the atom at its site's listed position, with a row for each direction of the field. An element's sites are numbered in the structure's order.", "The structure's stability wasn't tested in HSE06.", "The values leave out spin–orbit coupling.", "The remaining notes are on the crystal's structure and ground state.", "The gap in r²SCAN+rVV10 is typically 20 to 30% too narrow, by our tests.", "With spin–orbit coupling a gap in r²SCAN+rVV10 is usually too narrow, so it needn't be nearer the real one than the gap without."], "structure": {"cell": {"a": 7.088, "b": 12.278, "c": 7.086, "beta": 109.43}, "sites": [["Zn", "4a", 0, 0.0824, 0], ["Zn", "4a", 0.0215, 0.2409, 0.5016], ["Zn", "4a", 0.0264, 0.4066, 0.0202], ["Te", "4a", 0.3911, 0.0853, 0.1315], ["Se", "4a", 0.39, 0.2541, 0.6326], ["Se", "4a", 0.3912, 0.4172, 0.1319]], "relaxed_in": "r²SCAN+rVV10", "starting_structure": "a calculated one from the Alexandria database"}, "values": {"electronic_permittivity": 6.53, "refractive_index": 2.55, "principal_refractive_indices": [2.553, 2.554, 2.557], "birefringence": 0.004, "reflectance_below_the_gap": 0.191, "electronic_polarisability_Å3_per_formula_unit": 22.5, "electronic_permittivity_tensor": [[6.52, 0, -0.01], [0, 6.52, 0], [-0.01, 0, 6.53]], "born_charges_e": [{"site": "Zn1", "mean": 2.06, "tensor": [[2.06, 0.02, 0], [-0.01, 2.06, -0.01], [-0.02, 0.01, 2.06]]}, {"site": "Zn2", "mean": 2.06, "tensor": [[2.06, 0.03, 0.02], [-0.01, 2.06, -0.03], [0.02, 0.04, 2.07]]}, {"site": "Zn3", "mean": 1.98, "tensor": [[1.99, 0.02, -0.01], [0, 2.0, -0.03], [0.02, 0, 1.96]]}, {"site": "Te", "mean": -1.76, "tensor": [[-1.74, -0.01, -0.03], [-0.02, -1.79, 0.02], [-0.03, -0.03, -1.76]]}, {"site": "Se1", "mean": -2.17, "tensor": [[-2.15, -0.06, -0.02], [0.01, -2.2, 0.05], [-0.02, -0.05, -2.17]]}, {"site": "Se2", "mean": -2.17, "tensor": [[-2.21, -0.05, 0.04], [0.02, -2.14, 0.01], [0.04, -0.02, -2.17]]}]}, "ground_state": {"method": "r²SCAN+rVV10", "program": "dft", "energy_above_hull_meV_per_atom": 14, "magnetic_order": "none"}, "notes_on_the_results": {"notes": ["The DFT code puts the error of ε∞ from its k-points at 0.13, or 2.0% of its mean, which is within the 5% that we allow."]}, "run_times": {"this_property": ["HSE06 single point (12 atoms, 3×3×3 k-mesh): 31 s on 16 vCPUs (AMD EPYC).", "HSE06 DFPT permittivity and Born charges with their ground state (12 atoms, 3×3×3 k-mesh, 6×6×6 k-mesh for the field's response in a reduced basis, 2×2×2 k-mesh for the exact exchange in that response): 22 min on 32 vCPUs (AMD EPYC).", "Together these used 12 vCPU-hours."]}}